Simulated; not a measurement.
{"material": "amorphous Ge₂₇Se₄₈S₂₅", "family": "selector and phase-change alloys", "design": {"base": "Se", "second": "Ge", "second_percent": 27, "third": "S", "third_percent": 25, "fourth": null, "fourth_percent": 0}, "nominal_atomic_percent": {"Ge": 27.0, "S": 25.0, "Se": 48.0}, "method": "One cell of this glass, which learned potentials quenched from the melt and DFT then relaxed. One cell's values scatter about the glass's. The melts were cooled under a load, which was chosen to bring six trial glasses near their measured densities. So fast a quench leaves more disorder than a real glass has, and the composition may really crystallise or unmix. VASP then calculated the cells in r²SCAN+rVV10 at one k-point, without spin. A cell counts as relaxed if no force is over 0.15 eV/Å. A learned potential proposes how the ions follow a strain or a field, and directions in which it slides are pinned. That can leave one cell's modulus a fifth too high. The moduli are Voigt's averages, an upper bound. Neighbours are counted within 0.4 Å of the sum of their covalent radii but not across four-membered rings, and their means are over the atoms. The mean bond length averages each kind of bond's median. The formation energy is from the elements' crystals and molecules, whose runs had their own cutoff and k-meshes, with no correction. The electrons' responses are plain r²SCAN's. The spectrum is of independent electrons on a finer mesh, with the empty bands raised by HSE06's shift. Tauc's line is fitted where α is 100,000 to 400,000 per cm. The index is at 1550 nm, from that spectrum alone. The index leaves out the defects' absorption, below the Tauc gap or under 0.25 eV in r²SCAN. A nearly gapless cell's index can be a fifth from the others'.", "check_against_measurements": {"summary": "Against measurements on chalcogenide films and glasses, this method's mean error, and its root-mean-square error in a change, were: density 3% low and 4% (32 cases, and 1 with no value); Young's modulus 14% low and 20% (32 cases); index 7% high and 11% (18 cases); dielectric constant κ 4% high and 24% (8 cases, and 2 with no value); Tauc gap 22% low and 29% (27 cases). Over amorphous materials of all sorts, they were 1% high and 2% for 50 bond lengths, and 1% high and 13% for 53 coordination numbers. Between like materials the Tauc gap did no better than predicting no change. There were too few cases to judge dielectric constant κ. No formation energy or thermal conductivity was compared.", "properties": {"density": {"bar": "met", "least_change_taken_as_resolved": "10%"}, "Young's modulus": {"bar": "missed, with an error in a change of 20%, against a bar of 13% and 44% for predicting no change", "least_change_taken_as_resolved": "22%"}, "refractive index": {"bar": "missed, with an error in a change of 11%, against a bar of 3.5% and 22% for predicting no change", "least_change_taken_as_resolved": "13%"}, "mean bond length": {"bar": "missed, with an error in a change of 2.7% among films, against a bar of 2% and 22% for predicting no change", "least_change_taken_as_resolved": "4%"}, "mean coordination number": {"bar": "missed, with an error in a change of 13% (15% among films), against a bar of 10% and 69% for predicting no change", "least_change_taken_as_resolved": "17%"}}, "failed": {"Tauc gap, between like materials": "an error in a change of 29%, against a bar of 9% and 24% for predicting no change"}}, "atoms_in_the_cell": {"Ge": 27, "S": 25, "Se": 48}, "density_g_per_cm3": 3.517, "youngs_modulus_gpa": 10.867, "mean_coordination": 2.56, "mean_bond_length_angstrom": 2.32, "formation_energy_ev_per_atom": -0.17, "static_dielectric_constant": 6.946, "refractive_index": 2.282, "tauc_gap_ev": 1.812, "bulk_modulus_gpa": 8.079, "shear_modulus_gpa": 4.259, "electronic_dielectric_constant": 5.151, "hse06_gap_between_levels_at_gamma_ev": 1.442, "failures": [], "structure_from_the_learned_potential": {"cubic_cell_side_angstrom": 14.56, "positions_angstrom": {"Ge": [[4.255, 0.258, 13.991], [0.383, 12.296, 2.626], [0.529, 9.085, 0.926], [9.348, 11.212, 9.292], [11.047, 2.909, 12.628], [12.049, 7.786, 14.471], [9.789, 4.463, 10.261], [7.183, 5.469, 4.452], [7.214, 13.281, 10.05], [8.191, 3.772, 7.226], [3.96, 13.016, 11.551], [2.867, 5.442, 11.161], [5.806, 7.175, 1.79], [12.206, 13.522, 2.476], [5.662, 11.506, 5.445], [2.342, 11.254, 5.344], [14.336, 5.53, 1.35], [5.64, 14.291, 2.309], [1.26, 3.28, 9.345], [3.963, 10.086, 8.15], [8.04, 2.03, 10.332], [13.355, 0.521, 5.661], [13.926, 0.287, 8.599], [12.472, 9.403, 8.925], [14.215, 6.306, 9.146], [2.907, 6.426, 0.129], [0.981, 8.769, 7.098]], "S": [[6.282, 8.768, 0.324], [1.9, 3.456, 11.463], [4.106, 9.824, 10.385], [0.651, 9.821, 5.163], [3.11, 8.196, 7.342], [12.971, 11.639, 3.444], [7.469, 0.372, 11.62], [6.411, 5.118, 1.099], [1.727, 10.789, 1.695], [7.777, 11.292, 10.897], [1.41, 1.23, 8.525], [12.299, 7.339, 9.801], [7.477, 1.872, 8.198], [4.869, 13.634, 5.83], [4.101, 10.28, 4.43], [2.714, 11.831, 7.488], [13.748, 4.135, 9.165], [4.301, 5.068, 9.485], [9.949, 3.878, 1.368], [14.04, 13.922, 10.678], [3.556, 14.433, 1.517], [3.642, 7.131, 2.132], [9.401, 5.101, 4.617], [13.41, 6.082, 13.936], [7.707, 4.107, 11.049]], "Se": [[9.489, 9.96, 13.846], [13.124, 9.894, 14.471], [11.426, 10.949, 10.407], [1.85, 13.269, 4.209], [11.528, 0.479, 4.167], [0.156, 7.483, 2.663], [7.53, 11.654, 4.017], [0.655, 1.741, 4.722], [5.527, 12.853, 13.317], [7.125, 1.056, 0.961], [10.504, 2.088, 10.353], [0.138, 10.148, 8.866], [12.359, 14.213, 12.014], [9.234, 9.367, 7.752], [4.956, 13.54, 9.425], [5.339, 2.277, 13.988], [11.374, 5.149, 11.86], [8.341, 9.213, 1.145], [9.32, 6.078, 1.225], [6.798, 7.718, 3.876], [14.376, 6.771, 6.812], [14.013, 13.17, 6.928], [8.861, 13.349, 8.33], [2.73, 4.63, 8.002], [4.412, 5.927, 12.909], [6.198, 10.353, 7.446], [1.725, 4.434, 0.586], [6.045, 0.432, 4.565], [12.945, 1.62, 13.218], [10.31, 7.993, 12.867], [6.23, 11.978, 2.105], [2.557, 11.143, 11.205], [10.244, 13.259, 1.172], [9.19, 2.865, 14.156], [1.262, 7.154, 10.675], [13.024, 3.939, 2.558], [8.92, 0.099, 2.53], [12.322, 1.662, 7.505], [2.485, 0.078, 12.428], [1.904, 8.319, 13.74], [14.165, 14.036, 1.233], [9.237, 2.995, 5.248], [11.171, 7.257, 2.047], [9.83, 5.31, 8.115], [14.208, 3.833, 4.59], [5.959, 4.06, 2.985], [6.281, 4.993, 6.59], [11.37, 9.655, 6.842]]}}, "structure_relaxed_by_dft": {"cubic_cell_side_angstrom": 14.572, "positions_angstrom": {"Ge": [[4.274, 0.351, 14.011], [0.463, 12.338, 2.586], [0.567, 9.1, 0.883], [9.347, 11.288, 9.292], [11.091, 2.929, 12.596], [12.101, 7.761, 14.437], [9.757, 4.46, 10.276], [7.126, 5.282, 4.408], [7.206, 13.328, 10.134], [8.067, 3.655, 7.277], [3.894, 13.125, 11.568], [2.837, 5.488, 11.182], [5.874, 7.162, 1.821], [12.306, 13.608, 2.365], [5.67, 11.46, 5.466], [2.323, 11.287, 5.374], [14.366, 5.542, 1.348], [5.687, 14.284, 2.31], [1.243, 3.303, 9.341], [3.939, 10.147, 8.195], [7.995, 2.014, 10.475], [13.4, 0.55, 5.559], [13.89, 0.313, 8.534], [12.452, 9.421, 8.917], [14.201, 6.332, 9.16], [2.949, 6.398, 0.149], [0.943, 8.837, 7.144]], "S": [[6.332, 8.85, 0.452], [1.863, 3.493, 11.471], [4.023, 9.928, 10.44], [0.589, 9.897, 5.211], [3.064, 8.243, 7.409], [13.039, 11.734, 3.393], [7.457, 0.341, 11.769], [6.521, 5.134, 1.061], [1.784, 10.788, 1.685], [7.776, 11.31, 10.911], [1.393, 1.222, 8.566], [12.266, 7.351, 9.788], [7.22, 1.889, 8.397], [4.927, 13.596, 5.827], [4.062, 10.208, 4.54], [2.702, 11.89, 7.52], [13.742, 4.147, 9.086], [4.25, 5.139, 9.475], [10.15, 3.842, 1.33], [13.928, 13.921, 10.616], [3.596, 14.529, 1.547], [3.699, 7.071, 2.16], [9.338, 4.816, 4.582], [13.477, 6.053, 13.913], [7.717, 4.102, 11.192]], "Se": [[9.532, 9.944, 13.86], [13.179, 9.888, 14.414], [11.391, 10.914, 10.444], [1.908, 13.297, 4.209], [11.567, 0.56, 4.042], [0.204, 7.516, 2.63], [7.458, 11.473, 3.931], [0.74, 1.76, 4.691], [5.444, 12.867, 13.326], [7.241, 0.962, 0.978], [10.465, 2.085, 10.319], [0.099, 10.218, 8.903], [12.333, 14.266, 12.048], [9.212, 9.554, 7.625], [4.958, 13.616, 9.459], [5.389, 2.331, 13.994], [11.4, 5.181, 11.793], [8.424, 9.246, 1.191], [9.439, 6.013, 1.305], [6.871, 7.585, 3.937], [14.353, 6.838, 6.827], [13.987, 13.191, 6.874], [8.87, 13.476, 8.428], [2.668, 4.704, 8.008], [4.428, 5.879, 12.926], [6.196, 10.358, 7.523], [1.746, 4.415, 0.63], [6.156, 0.357, 4.571], [13.027, 1.672, 13.16], [10.309, 7.941, 12.886], [6.025, 11.932, 2.134], [2.469, 11.27, 11.196], [10.413, 13.273, 0.99], [9.286, 2.84, 14.178], [1.188, 7.179, 10.736], [13.065, 4.006, 2.653], [8.975, 14.437, 2.476], [12.334, 1.698, 7.402], [2.432, 0.159, 12.499], [2.012, 8.326, 13.758], [14.311, 14.077, 1.158], [9.154, 2.767, 5.368], [11.283, 7.258, 2.038], [9.668, 5.279, 8.113], [14.307, 3.866, 4.653], [5.918, 3.972, 2.839], [6.142, 4.789, 6.509], [11.407, 9.779, 6.824]]}}, "run_times": ["melt and quench on a learned NEP in LAMMPS, and an anneal on PET-MAD-S 1.6, 6 runs (100 atoms): 729 to 767 s each on 4 vCPUs (Intel Xeon).", "r²SCAN+rVV10 relaxation in VASP, 6 runs (100 atoms): 527 to 2,595 s each on 16 vCPUs (AMD EPYC, Intel Xeon).", "r²SCAN response to a field in VASP, 4 runs (100 atoms): 2,107 to 4,381 s each on 16 vCPUs (AMD EPYC, Intel Xeon).", "r²SCAN+rVV10 force constants in VASP, 4 runs (100 atoms): 583 to 1,282 s each on 16 vCPUs (AMD EPYC, Intel Xeon).", "r²SCAN+rVV10 elastic constants in VASP, 6 runs (100 atoms): 1,134 to 1,861 s each on 16 vCPUs (AMD EPYC).", "HSE06 levels in VASP, 4 runs (100 atoms): 158 to 220 s each on 16 vCPUs (AMD EPYC, Intel Xeon).", "r²SCAN optical spectrum in VASP, 4 runs (100 atoms): 416 to 728 s each on 16 vCPUs (AMD EPYC, Intel Xeon)."]}